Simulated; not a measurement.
{"formula": "WCoNi4", "space_group": "C2/m", "property": "electric field gradients and quadrupole couplings", "method": {"name": "r²SCAN", "program": "our DFT code", "known_error": "In our tests on 74 crystals, none a known magnet or with a U, 83 quadrupole couplings lay typically 10% from the measured ones, but small ones can be far off, and in four salts with nearly degenerate d orbitals Fe's Mössbauer splittings were mostly 1.6 to 3 times too large."}, "notes": ["The gradients are for atoms at rest. Vzz is the tensor's principal value of largest size. A coupling is the size of eQVzz/h, for the isotope's tabulated quadrupole moment Q (Stone, IAEA, INDC(NDS)-0833, 2021). A site's number counts its element's sites in the structure's order.", "Spin–orbit coupling is left out, which can move the gradients at and beside W. In our tests it moved some heavy elements' by next to nothing, and Bi's in Bi₂Se₃ by over half.", "We haven't compared a gradient at W with measurement, so the known error doesn't cover it.", "The gradients are those of the magnetic state, whose order, uneven filling of the orbitals or slight distortion can give a site a gradient or an asymmetry that the structure's symmetry forbids. Where it makes a site's atoms differ, the largest is given. An NQR line leaves out the hyperfine field of that order, which would split it.", "The remaining notes are on the crystal's structure and ground state.", "r²SCAN puts the magnetic metals Cr, Fe and Co too low in energy beside many of their compounds, so one that has been made can seem unstable, most of all where that element is among its competing phases.", "r²SCAN can give a metal moments that are too large, or that the real one lacks, and can choose the wrong order."], "caution": "Some of these results are doubtful; see the notes after them.", "values": {"sites": {"W": {"Vzz_1e21_V_per_m2": 8.57, "asymmetry": 0.78}, "Co": {"Vzz_1e21_V_per_m2": 2.62, "asymmetry": 0.54, "Vzz_axis": "along b (towards a neighbouring Ni)", "isotope": "59Co", "quadrupole_coupling_size_MHz": 26.6, "highest_NQR_line_MHz": 5.53}, "Ni1": {"Vzz_1e21_V_per_m2": -1.3, "asymmetry": 0.33, "isotope": "61Ni", "quadrupole_coupling_size_MHz": 5.11, "highest_NQR_line_MHz": 2.6}, "Ni2": {"Vzz_1e21_V_per_m2": -1.16, "asymmetry": 0.23, "isotope": "61Ni", "quadrupole_coupling_size_MHz": 4.55, "highest_NQR_line_MHz": 2.29}}}, "structure": {"cell": {"a": 4.374, "b": 7.51, "c": 4.38, "beta": 109.07}, "sites": [["W", "2a", 0, 0, 0], ["Co", "2d", 0, 0.5, 0.5], ["Ni", "4g", 0, 0.335, 0], ["Ni", "4h", 0, 0.1681, 0.5]], "relaxed_in": "r²SCAN", "starting_structure": "a calculated one from the Alexandria database"}, "ground_state": {"method": "r²SCAN", "program": "our DFT code", "energy_above_hull_meV_per_atom": 60, "magnetic_order": "ferromagnetic"}, "notes_on_the_results": {"notes": ["By Löwdin's projections, Co's d orbitals hold 7.69 electrons, and dxy + dx²−y² − (dxz + dyz)/2 − dz² is +0.10, with z along the axis of Vzz. These counts move charge from anions to cations, so they compare only between sites with like neighbours, and to about 0.03 electron. A positive imbalance makes Vzz more positive, but uneven p orbitals, which aren't counted, often outweigh it.", "The gradient at Ni1 and Ni2 is less sure than the known error says. In our repeats of gradients over 0.3 × 10²¹ V/m² that passed our other checks, our DFT code's and VASP's sizes differed by over a quarter at 17 of 48 sites of Ni and 12 of 44 of Ir, against 4% of all others.", "At W, Ni1 and Ni2, a coarser mesh of k-points may change the gradient by up to a quarter, or by 0.04 × 10²¹ V/m² where it is small."]}, "run_times": {"this_property": ["Our DFT code, r²SCAN single point with electric field gradients, 2 runs (6 atoms, spin-polarised): 96 s (2,592 k-points) and 3.3 min (5,760 k-points) on 16 vCPUs (AMD EPYC).", "Our DFT code, r²SCAN single point (6 atoms, 1,452 k-points, spin-polarised): 63 s on 16 vCPUs (AMD EPYC).", "Together these used 95 vCPU-minutes."]}}